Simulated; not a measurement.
{"defect": "C in place of O", "place": "2.1 Å from the electrode's outer plane at interface 1", "stack": "amorphous HfO₂ between TaN(001) electrodes", "series": ["C in place of O, in a stack of amorphous HfO₂ between TaN(001) electrodes, by its depth", "Impurities in place of O at interface 1, in a stack of amorphous HfO₂ between TaN(001) electrodes, by the element", "C in place of O at the interface, for amorphous HfO₂ between electrodes, by the electrode"], "model": "The clean cell has 301 atoms and an area of 126 Å², with sides of 11.2 and 11.2 Å. It repeats the electrode and the oxide with no vacuum, so it's a shorted capacitor with two interfaces, whose outer planes of metal are 18.6 Å apart. The electrode is 5 atomic planes of stoichiometric rock-salt TaN(001). It has r²SCAN's lattice. The oxide has its exact formula, with no further oxygen for the electrode. So thin a glass lies partly in layers along the electrodes. The learned potential PET-MAD melted the oxide and cooled it over 19 ps to its bulk's density, with springs that kept the electrode whole and the layers from mixing. r²SCAN took the lowest of 3 such stacks, moved oxygen between its faces and its middle to let out a frozen charge, tried 28 local disturbances on it (none of the last round lowered it by over 0.06 eV), and relaxed its atoms and period. It is one model, and a real interface has many structures. A barrier comes from a straight line through the oxide's inner potentials, extended towards the metal, though in a glass they can bend. ", "method": "Plane-wave PAW DFT, with waves that fade out about a cutoff of 510 eV and end at 561, a shifted 2×2×1 k-mesh and 0.2 eV of Gaussian smearing, extrapolated to none. The meta-GGA r²SCAN relaxed all the atoms. The screened hybrid HSE06, the meta-GGA LAK and the GGA PBEsol are single points on its structures. Each functional's last run had a search for lower electronic states, and a free spin unless a note says otherwise. A hybrid gives the oxide the widest gap of these, and is the least suited to the metal. The learned potential PET-MAD relaxed 14 starts at this site. r²SCAN relaxed 1 of the resulting forms. Before r²SCAN's lowest form was chosen, another learned potential relaxed 64 distortions of the best so far, which gave no new form to try. The lattice is the clean stack's. Every formation energy includes r²SCAN's step to a 4×4×1 mesh, which is −0.00 eV. The oxide's band edges are its bulk's in the same functional, lined up by the potential at its inner atoms. A glass's lie in the tails of its bands. The cell is neutral, so any charge on the defect comes from the electrodes, whose Fermi level sets it. Every value is for this cell's 8.0 × 10¹³ defects per cm², with no correction to a lone defect. Inside the oxide that density favours smaller charges, lowers a positive defect's levels and raises a negative one's. No value has vibrations or temperature.", "known_errors": "Against 10 measured barriers for electrons, in stacks with stoichiometric interfaces, HSE06 was 1.34 eV off on average (42% of their size), mostly too low. That failed our check, as it did no better between like cases than predicting no change. Against 8 measured barriers for electrons, in stacks with oxidised interfaces, HSE06 was 0.80 eV off on average (25% of their size), mostly too low. That failed our check, as it did no better between like cases than predicting no change. A defect's shift of the barrier had the measured sign in 9 of 9 cases in HSE06, as a median over sites, though 7 of those medians were under 0.1 eV. No formation energy or size of a shift was checked. Where this model's barriers differ from a real gate's, a defect inside the oxide can take another charge there, and its energy differs by about its charge times that. In r²SCAN, doubling the cell's area (at one k-point) lowered the formation energies of charged defects inside the oxide by 0.07 to 0.21 eV in HfO₂ (four cases, averaging 3.5% of their mean size) and by 0.4 to 0.5 eV in SiO₂ (three, 23%). It moved two in amorphous Al₂O₃ by −0.1 and +0.7 eV, the second of which had rebuilt the small cell's glass, and two at an interface by up to 0.06 eV. A harder search, from other random starts, agreed within 0.02 eV in 22 of 23 sampled cases, and lowered one O vacancy in a glass by 1.4 eV (23%). Both used only PET-MAD. Further starts from another learned potential lowered 5 of 50 cases by over 0.1 eV, by a median of 0.4 eV (19%) and up to 4.8, and the method says whether this case had those. No search annealed, so a lower form can still be missed, above all in a glass.", "conventions": "A formation energy exchanges atoms with graphite and O₂ molecules. A solid element has its r²SCAN structure and no spin. Edges and peaks count from the Fermi level, and the near atoms' places from the defect, with z rising through the oxide from interface 1 to 2. The barrier runs from the Fermi level to the oxide's conduction edge. The bands' shift fades towards a far electrode because the two are shorted. The barrier's shift follows that of the bands back to the nearer interface, and a positive one raises the electrode's effective work function. A peak is one in the density of Kohn–Sham states on the oxide's atoms near the defect, between −5 and +2.8 eV, and isn't a charge transition level. An orbital of both spins that lay wholly on those atoms would count as two states.", "the_site_in_the_clean_stack_in_r²SCAN": [{"atom": "O193", "bonds_angstrom": ["Hf 2.20", "Hf 2.22", "Hf 2.22", "Ta 2.26"], "bader_charge": -1.39}], "formation_energy_eV": {"HSE06": 4.93, "LAK": 5.17, "r²SCAN": 5.06, "PBEsol": 5.01}, "shift_of_that_barrier_eV": {"HSE06": -0.17, "LAK": -0.12, "r²SCAN": -0.1, "PBEsol": -0.03}, "agreement_of_the_functionals": {"formation_energy": "the same sign in all, with a spread of 0.24 eV, or 5% of its mean size", "shift_of_the_barrier": "the same sign in all, with a spread of 0.14 eV, or 133% of its mean size"}, "relaxed_structure": {"r²SCAN": {"bonds_angstrom": {"C302": {"Ta125": 2.06, "Hf167": 2.11, "Hf164": 2.19, "Hf183": 2.23}}, "largest_move_of_a_host_atom_angstrom": {"within 5 Å": 0.21, "beyond": 0.17}, "near_atoms_angstrom": {"C302": [0.0, 0.0, 0.0], "Ta125": [0.04, 0.09, -2.06], "Hf167": [-2.09, -0.24, 0.18], "Hf164": [0.63, 1.02, 1.84], "Hf183": [0.35, -2.07, 0.75], "O271": [0.27, -0.98, 2.55], "O270": [-1.62, 1.13, 2.03], "O182": [2.21, -1.76, -0.2], "O220": [-1.66, -2.4, -0.11], "N122": [-2.22, -0.2, -1.96], "N121": [0.27, -2.09, -2.26], "N113": [2.12, 0.69, -2.23], "O187": [1.73, 2.69, -0.09], "N114": [-0.55, 2.32, -2.24], "O261": [-2.75, 1.94, -0.11], "O147": [0.02, 2.99, 1.7], "Ta124": [2.36, -1.44, -2.18]}}}, "electrons": {"HSE06": {"oxide_edges_nearest_the_defect_in_the_clean_stack_eV": {"valence": -4.27}, "those_edges_as_the_layer_of_defects_shifts_them_eV": {"valence": -4.41, "conduction": 1.15}, "peaks_that_it_adds_in_that_gap": [{"eV": -3.73, "state": "filled", "states_on_the_near_atoms": 1.4, "mostly_on": ["C302"]}, {"eV": -3.17, "state": "filled", "states_on_the_near_atoms": 2.4, "mostly_on": ["C302"]}, {"eV": 0.61, "state": "empty", "states_on_the_near_atoms": 0.7, "mostly_on": ["Hf167", "C302", "O270", "O261"]}], "bader_electrons_gained_by_the_electrode": 0.05, "bader_charges": {"C302": -1.9, "Ta125": 2.13, "Hf167": 2.46, "Hf164": 2.67, "Hf183": 2.62}, "their_changes_from_the_clean_stack": {"Ta125": 0.11, "Hf167": 0.19, "Hf164": -0.12, "Hf183": -0.11}, "spin_on_the_near_atoms_muB": 0.0, "shift_of_the_oxide's_bands_eV_by_distance_from_that_interface": {"5 Å": -0.14, "7 Å": -0.12, "10 Å": -0.09, "12 Å": -0.06, "15 Å": -0.03}}, "LAK": {"oxide_edges_nearest_the_defect_in_the_clean_stack_eV": {"valence": -3.64}, "those_edges_as_the_layer_of_defects_shifts_them_eV": {"valence": -3.75, "conduction": 0.83}, "peaks_that_it_adds_in_that_gap": [{"eV": -3.37, "state": "filled", "states_on_the_near_atoms": 1.3, "mostly_on": ["C302"]}, {"eV": -2.85, "state": "filled", "states_on_the_near_atoms": 2.5, "mostly_on": ["C302"]}, {"eV": 0.44, "state": "empty", "states_on_the_near_atoms": 0.7, "mostly_on": ["Hf167", "C302", "O270", "O261"]}], "bader_electrons_gained_by_the_electrode": 0.02, "bader_charges": {"C302": -1.97, "Ta125": 2.21, "Hf167": 2.48, "Hf164": 2.68, "Hf183": 2.63}, "their_changes_from_the_clean_stack": {"Ta125": 0.12, "Hf167": 0.22, "Hf164": -0.1, "Hf183": -0.09}, "spin_on_the_near_atoms_muB": 0.0, "shift_of_the_oxide's_bands_eV_by_distance_from_that_interface": {"5 Å": -0.11, "7 Å": -0.08, "10 Å": -0.06, "12 Å": -0.04, "15 Å": -0.02}}, "r²SCAN": {"oxide_edges_nearest_the_defect_in_the_clean_stack_eV": {"valence": -3.52}, "those_edges_as_the_layer_of_defects_shifts_them_eV": {"valence": -3.61, "conduction": 0.83}, "peaks_that_it_adds_in_that_gap": [{"eV": -2.71, "state": "filled", "states_on_the_near_atoms": 2.5, "mostly_on": ["C302"]}, {"eV": 0.43, "state": "empty", "states_on_the_near_atoms": 0.7, "mostly_on": ["Hf167", "C302", "O270", "O261"]}], "bader_electrons_gained_by_the_electrode": 0.02, "bader_charges": {"C302": -1.86, "Ta125": 2.11, "Hf167": 2.41, "Hf164": 2.62, "Hf183": 2.57}, "their_changes_from_the_clean_stack": {"Ta125": 0.11, "Hf167": 0.18, "Hf164": -0.11, "Hf183": -0.1}, "spin_on_the_near_atoms_muB": 0.0, "shift_of_the_oxide's_bands_eV_by_distance_from_that_interface": {"5 Å": -0.09, "7 Å": -0.07, "10 Å": -0.05, "12 Å": -0.04, "15 Å": -0.02}}, "PBEsol": {"oxide_edges_nearest_the_defect_in_the_clean_stack_eV": {"valence": -3.16}, "those_edges_as_the_layer_of_defects_shifts_them_eV": {"valence": -3.19, "conduction": 0.7}, "peaks_that_it_adds_in_that_gap": [{"eV": -2.52, "state": "filled", "states_on_the_near_atoms": 2.6, "mostly_on": ["C302"]}, {"eV": 0.33, "state": "empty", "states_on_the_near_atoms": 0.7, "mostly_on": ["Hf167", "C302", "O261", "O270"]}], "bader_electrons_gained_by_the_electrode": 0.0, "bader_charges": {"C302": -1.74, "Ta125": 1.98, "Hf167": 2.29, "Hf164": 2.51, "Hf183": 2.45}, "their_changes_from_the_clean_stack": {"Ta125": 0.08, "Hf167": 0.13, "Hf164": -0.12, "Hf183": -0.1}, "spin_on_the_near_atoms_muB": 0.0, "shift_of_the_oxide's_bands_eV_by_distance_from_that_interface": {"5 Å": -0.04, "7 Å": -0.02, "10 Å": -0.01, "12 Å": -0.01, "15 Å": 0.0}}}, "run_times": ["search of the defect's forms with the learned potential PET-MAD (301 atoms): 317 s on 16 vCPUs (AMD EPYC).", "relaxation with r²SCAN, 2 runs (301 atoms): 140 to 787 s each on 32 vCPUs (AMD EPYC).", "single point with r²SCAN, 4 runs (301 atoms): 437 to 5,069 s each on 32 vCPUs (AMD EPYC, AMD EPYC 9755, Intel Xeon).", "relaxations with a learned potential, and not DFT (301 atoms): 14 s on one shared H100.", "single point with HSE06 (301 atoms): 314 s on one H200.", "single point with HSE06 (301 atoms): 379 s on one H100.", "single point with LAK, 2 runs (301 atoms): 1,322 to 4,259 s each on 32 vCPUs (AMD EPYC, Intel Xeon).", "single point with PBEsol, 2 runs (301 atoms): 747 to 3,057 s each on 32 vCPUs (AMD EPYC, AMD EPYC 9755)."]}